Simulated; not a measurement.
{"formula": "TaVRhPt", "space_group": "Pmmm", "property": "magnetocrystalline anisotropy and orbital moments", "method": {"name": "r²SCAN with spin–orbit coupling, in the projected form, by second variation, summed by tetrahedra", "program": "dft", "known_error": "On 20 ferromagnetic metals in our tests, given their measured structures and orders, it had the measured easy direction for 16 and the anisotropy constant within a factor of two for 10, but another order can reverse its sign. r²SCAN has no unique form for spins that can tilt. On 60 random magnets with small cells, in the DFT code but with smearing, older PAW data and coarser k-meshes, the spin–orbit part in its multicollinear form, which we trust less, differed from the projected form's by a median of 21%, and had the other sign for 6. In the projected form, second variation came within 10% of self-consistent runs for 56 of the 58 of those that had both."}, "notes": ["The anisotropy is for 0 K, and includes the dipolar energy. We haven't tested the orbital moments against measurements.", "The remaining notes are on the crystal's structure and ground state.", "r²SCAN can give a metal moments that are too large, or that the real one lacks, and can choose the wrong order."], "caution": "Some of these results are doubtful; see the notes after them.", "structure": {"cell": {"a": 3.888, "b": 3.882, "c": 3.96}, "sites": [["Ta", "1a", 0, 0, 0], ["V", "1d", 0.5, 0, 0.5], ["Rh", "1f", 0.5, 0.5, 0], ["Pt", "1g", 0, 0.5, 0.5]], "relaxed_in": "r²SCAN", "starting_structure": "a calculated one from the Alexandria database"}, "values": {"anisotropy_constant_MJ_per_m3": 0.15, "anisotropy_energy_meV_per_magnetic_atom": 0.056, "easy_axis": "b", "hard_axis": "a", "direction_is_clear_of_the_k_point_error": true, "orbital_moments_μB": {"spins along b": {"V": -0.056, "Pt": 0.009}, "spins along c": {"V": -0.024, "Pt": -0.003}}}, "ground_state": {"method": "r²SCAN", "program": "dft", "energy_above_hull_meV_per_atom": 10, "magnetic_order": "antiferromagnetic"}, "notes_on_the_results": {"notes": ["In the calculated order, spins are opposed in 1/4 of the V–V pairs at 3.88 Å and in all at 3.96 Å. The real crystal's pattern can be another.", "Spin–orbit coupling is added to the collinear state by second variation. In r²SCAN the spin moments within atomic spheres are V ±1.41; Pt ±0.03 and 0.00 μB.", "The easiest direction is b. Spins along c cost 0.056 meV per magnetic atom more, and along a, the hardest, 0.251. The barrier between the first two is K = 0.150 MJ/m³, to within about 0.039 from the k-points and how they are summed.", "In meV per magnetic atom, the energy along c less that along b is made of +0.075 from spin–orbit coupling in second variation with smearing, −0.025 from removing the smearing and +0.006 from the dipolar fields between the atoms (without a sample's shape). Half the change in each element's spin–orbit energy is Ta +0.145, V +0.040, Rh −0.036, Pt −0.141. That splits what two elements cause together equally between them, and would add up to the first part if second order were exact. Here the shares add up to +0.008, which is far from it, so they are at best a rough guide to which element causes the anisotropy.", "Orbital moments are means over a site's atoms, projected on orthogonalised (Löwdin) atomic orbitals, in second variation, and positive where parallel to the atom's spin.", "The elements' parts nearly cancel, so second variation may be far off a self-consistent result.", "The dipolar part is summed over the spin density of the run without spin–orbit coupling. It leaves out each atom's field on itself, taking an atom to be all the points that lie nearest to it.", "In its projected form, r²SCAN sees the spin density only along the direction that is being tested, so a tilt of the spins away from that direction has no exchange field.", "The finest k-mesh has 4,050 points. The directions' energies are summed on it by tetrahedra, which have no smearing but converge more slowly with the k-mesh. The density, the spin and orbital moments and the elements' shares have a Gaussian smearing of 0.1 eV. The PAW data and the cutoff, of 627 eV, are the defaults of the DFT code."]}, "run_times": {"this_property": ["r²SCAN single point (16 atoms, 150 k-points, spin-polarised): 1.8 min on 8 vCPUs (Intel Xeon).", "NumPy and SciPy, dipolar sum over the spin density: 14 s on 8 vCPUs (Intel Xeon).", "r²SCAN single point with force-theorem magnetic anisotropy, continued from the converged state, 2 runs (16 atoms, 150 k-points, spin-polarised): 15 min (1,200-point k-mesh for the non-self-consistent bands) and 40 min (4,050-point k-mesh for the non-self-consistent bands) on 8 vCPUs (Intel Xeon).", "Together these used 7.6 vCPU-hours."]}}